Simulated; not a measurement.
{"formula": "Nd5Ni6In11", "space_group": "Cmmm", "property": "orbital make-up of the electronic states", "method": {"name": "r²SCAN, with Löwdin's projections of the states", "program": "our DFT code", "known_error": "In our tests on 61 crystals, our DFT code and VASP agreed within 0.05 eV on a centre and 1 point on a share nine times in ten, but another choice of orbitals often changes a share by 10 to 60% of itself, and typically moves a centre by 0.1 eV, or by 0.3 for an early metal's d and 0.7 for a metal's p."}, "notes": ["Our DFT code projects the states on free atoms' orbitals, made orthogonal by Löwdin's method, and our own script averages over energy, so counts and shares are approximate.", "A shell's centre is the mean energy of the middle 80% of its filled states, over all its element's atoms, and its marks are the means around their 10% and 90% points. Its count includes its share of the bonds, so a formally empty shell has one too.", "Energies are from the Fermi level, and states are counted down to −12 eV, or −17 for Nd 5d, In 5s and In 5p. A shell may have gaps between its marks, so its centre is a mean and needn't be a level. Weight in a distant band can pull a mark far out, and the centre too.", "Densities of states are of both spins, and are converged to about 5%, except beside narrow peaks and in dips. Those at the Fermi level are averaged over about 0.1 eV, so beside a steep edge they take in its tail.", "The rest of the states lies in shells that aren't named, such as most elements' outer s, or in no orbital, as between the atoms. Most metals' empty p shells aren't projected on, so their neighbours' counts and shares take in part of that weight.", "The d shell of Nd is wide enough to take in part of the neighbours' states, so its weight in the filled states and at the Fermi level can be too high.", "These states are calculated without spin–orbit coupling, which would split In 5p.", "The remaining notes are on the crystal's structure and ground state.", "Nd is calculated as trivalent, with its 4f electrons held in the core, so their moment and levels are left out. Its PAW file is pslibrary's, regenerated with an added f projector that was set by agreement with VASP."], "structure": {"cell": {"a": 14.566, "b": 14.6, "c": 4.395}, "sites": [["Nd", "2a", 0, 0, 0], ["Nd", "8q", 0.173, 0.363, 0.5], ["Ni", "4g", 0.4073, 0, 0], ["Ni", "8q", 0.1381, 0.0831, 0.5], ["In", "2c", 0.5, 0, 0.5], ["In", "4g", 0.2253, 0, 0], ["In", "4i", 0, 0.3396, 0], ["In", "4j", 0, 0.1938, 0.5], ["In", "8p", 0.1561, 0.1914, 0]], "relaxed_in": "r²SCAN", "starting_structure": "a calculated one from the Materials Project"}, "values": {"filled_shells": {"Nd 5d": {"electrons_per_atom": 2.3, "centre_eV": -2.36, "lower_mark_eV": -6.0, "upper_mark_eV": -0.5}, "Ni 3d": {"electrons_per_atom": 8.9, "centre_eV": -1.81, "lower_mark_eV": -2.7, "upper_mark_eV": -0.9}, "In 5s": {"electrons_per_atom": 1.1, "centre_eV": -6.02, "lower_mark_eV": -8.5, "upper_mark_eV": -2.5}, "In 5p": {"electrons_per_atom": 2.2, "centre_eV": -2.99, "lower_mark_eV": -6.9, "upper_mark_eV": -0.7}}, "states_at_the_fermi_level_per_eV_per_atom": 0.36, "mean_states_per_eV_per_atom_in_ranges_from_the_fermi_level": {"−1.5 to 0 eV": 0.78, "−0.3 to 0 eV": 0.35, "0 to 0.3 eV": 0.38, "0 to 1.5 eV": 0.54}, "shares_at_the_fermi_level_percent": {"Ni 3d": 35, "Nd 5d": 28, "In 5p": 27, "In 5s": 4, "the rest": 6}, "states_at_the_fermi_level_per_eV_per_atom_of_its_element": {"Nd 5d": 0.44, "Ni 3d": 0.47, "In 5s": 0.032, "In 5p": 0.19}}, "ground_state": {"method": "r²SCAN", "program": "our DFT code", "energy_above_hull_meV_per_atom": 0, "magnetic_order_without_4f_moments": "none"}, "notes_on_the_results": {"notes": ["Within 1.5 eV of the Fermi level the density of states, per eV and atom and averaged over about 0.1 eV, is highest (2.20) at the lower end of that range. Within 1.5 eV of the Fermi level it is lowest (0.35) at −0.10 eV."]}, "run_times": {"this_property": ["Our DFT code, r²SCAN single point with density of states (22 atoms, 128 k-points, 735-point k-mesh for the density of states): 1.9 min on 16 vCPUs (AMD EPYC)."]}}